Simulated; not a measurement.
{"material": "amorphous Si₇₅P₁₄Al₁₁ oxide", "family": "silicate glasses and oxynitrides", "design": {"base": "Si", "second": "P", "second_percent": 14, "third": "Al", "third_percent": 11, "fourth": null, "fourth_percent": 0, "nitrogen": 0}, "nominal_atomic_percent": {"Al": 3.65, "O": 66.83, "P": 4.64, "Si": 24.88}, "method": "One cell of this glass, which learned potentials quenched from the melt and DFT then relaxed. One cell's values scatter about the glass's. Springs kept the hot anions from pairing. So fast a quench leaves more disorder than a real glass has, and the composition may really crystallise or unmix. VASP then calculated the cells in r²SCAN+rVV10 at one k-point, without spin. A cell counts as relaxed if no force is over 0.15 eV/Å. A learned potential proposes how the ions follow a strain or a field, and directions in which it slides are pinned. That can leave one cell's modulus a fifth too high. The moduli are Voigt's averages, an upper bound. Neighbours are counted within 1.32 times the cation's usual distance to its three nearest anions, and their means are over the cations. The mean bond length averages each kind of bond's median. The formation energy is from the elements' crystals and molecules, whose runs had their own cutoff and k-meshes, with no correction. The electrons' responses are plain r²SCAN's. The spectrum is of independent electrons on a finer mesh, with the empty bands raised by HSE06's shift. Tauc's line is fitted where α is 30,000 to 200,000 per cm, and no gap is given where it ends well below the cells' lowest transitions. The index is at 633 nm, from ε∞ in a finite field, with that spectrum's dispersion.", "check_against_measurements": {"summary": "Against measurements on dense films and bulk glasses of oxides and oxynitrides, this method's mean error, and its root-mean-square error in a change, were: density 1% low and 5% (45 cases); Young's modulus 18% low and 21% (29 cases); index 1% high and 3% (34 cases); dielectric constant κ 3% low and 37% (76 cases); Tauc gap 13% low and 23% (31 cases, and 1 with no value). Over amorphous materials of all sorts, they were 1% high and 2% for 50 bond lengths, and 1% high and 13% for 53 coordination numbers. No formation energy or thermal conductivity was compared.", "properties": {"density": {"bar": "met", "least_change_taken_as_resolved": "12%"}, "Young's modulus": {"bar": "missed, with an error in a change of 21% (23% among films), against a bar of 11% and 64% for predicting no change", "least_change_taken_as_resolved": "26%"}, "refractive index": {"bar": "missed, with an error in a change of 4.1% among films, against a bar of 3.5% and 19% for predicting no change", "least_change_taken_as_resolved": "7%"}, "dielectric constant κ": {"bar": "missed, with an error in a change of 37% (45% among films), against a bar of 15% and 90% for predicting no change", "least_change_taken_as_resolved": "45%"}, "Tauc gap": {"bar": "missed, with an error in a change of 23%, against a bar of 9% and 39% for predicting no change", "least_change_taken_as_resolved": "26%"}, "mean bond length": {"bar": "missed, with an error in a change of 2.7% among films, against a bar of 2% and 22% for predicting no change", "least_change_taken_as_resolved": "4%"}, "mean coordination number": {"bar": "missed, with an error in a change of 13% (15% among films), against a bar of 10% and 69% for predicting no change", "least_change_taken_as_resolved": "17%"}}}, "atoms_in_the_cell": {"Al": 3, "O": 67, "P": 5, "Si": 25}, "density_g_per_cm3": 2.075, "youngs_modulus_gpa": 67.218, "mean_coordination": 4.0, "mean_bond_length_angstrom": 1.617, "formation_energy_ev_per_atom": -2.89, "static_dielectric_constant": 3.612, "refractive_index": 1.431, "tauc_gap_ev": 7.748, "bulk_modulus_gpa": 44.449, "shear_modulus_gpa": 26.931, "electronic_dielectric_constant": 2.028, "hse06_gap_between_levels_at_gamma_ev": 6.48, "failures": [], "structure_from_the_learned_potential": {"cubic_cell_side_angstrom": 11.709, "positions_angstrom": {"Al": [[6.88, 8.008, 8.847], [5.9, 2.241, 4.96], [0.076, 5.354, 2.903]], "O": [[8.198, 9.395, 2.962], [10.281, 1.959, 4.152], [3.583, 3.108, 11.426], [5.486, 8.405, 7.944], [2.822, 1.026, 1.087], [9.619, 10.658, 1.167], [0.645, 1.222, 2.591], [11.097, 0.735, 11.51], [7.354, 4.23, 10.303], [5.418, 2.873, 6.571], [3.427, 0.725, 10.295], [2.653, 6.775, 9.506], [10.265, 8.334, 6.506], [2.958, 2.338, 3.323], [0.615, 5.752, 10.498], [0.333, 9.992, 2.888], [5.056, 5.499, 6.411], [1.594, 7.786, 11.562], [3.204, 4.514, 4.695], [2.344, 9.836, 1.322], [5.018, 0.748, 4.74], [5.373, 3.362, 3.755], [7.472, 9.29, 9.808], [0.644, 7.393, 7.945], [7.97, 8.89, 5.406], [0.41, 3.691, 3.147], [8.773, 6.377, 5.549], [9.573, 4.027, 5.981], [5.278, 5.029, 11.352], [2.528, 11.348, 3.259], [2.54, 9.918, 10.436], [10.249, 2.455, 1.642], [7.317, 0.089, 10.469], [11.67, 3.392, 11.396], [2.96, 8.513, 7.526], [0.12, 9.931, 11.57], [2.592, 5.851, 7.035], [0.968, 8.003, 5.448], [3.403, 7.054, 4.92], [7.638, 2.154, 4.747], [9.713, 10.576, 10.289], [9.258, 2.559, 10.898], [9.426, 3.926, 8.611], [2.555, 8.931, 3.564], [2.797, 5.647, 11.698], [8.289, 1.962, 7.391], [6.326, 10.276, 4.247], [9.787, 5.148, 10.883], [8.112, 7.526, 7.762], [6.417, 7.736, 3.739], [1.274, 6.516, 3.344], [4.503, 10.106, 6.074], [5.395, 1.224, 0.265], [5.332, 4.487, 8.859], [5.039, 10.534, 11.1], [8.51, 0.341, 3.05], [6.484, 6.547, 9.832], [11.389, 5.632, 1.237], [9.081, 0.184, 5.648], [3.852, 4.488, 1.998], [10.277, 5.371, 3.9], [7.351, 4.497, 7.233], [6.962, 10.965, 1.224], [4.162, 10.624, 8.556], [8.55, 11.181, 8.171], [6.611, 11.63, 6.584], [11.161, 5.908, 6.174]], "P": [[1.788, 10.043, 2.804], [1.904, 6.504, 10.812], [7.139, 8.958, 4.048], [6.113, 5.114, 10.042], [9.936, 5.396, 5.356]], "Si": [[8.724, 7.832, 6.358], [5.563, 11.144, 5.424], [6.216, 11.545, 11.635], [4.335, 9.395, 7.508], [10.548, 10.911, 11.6], [2.245, 1.12, 2.594], [3.911, 4.505, 0.412], [8.627, 3.517, 7.257], [3.813, 10.869, 10.085], [10.581, 2.224, 0.091], [8.121, 0.384, 6.93], [8.318, 10.786, 2.102], [11.262, 4.966, 11.535], [3.602, 5.685, 5.732], [2.248, 7.155, 7.926], [8.97, 3.958, 10.151], [8.863, 1.194, 4.372], [1.619, 9.448, 11.649], [2.013, 7.57, 4.273], [11.609, 7.478, 6.506], [5.753, 4.274, 7.198], [3.862, 3.673, 3.455], [3.825, 1.518, 11.648], [8.226, 10.681, 9.671], [11.257, 2.368, 2.937]]}}, "structure_relaxed_by_dft": {"cubic_cell_side_angstrom": 11.716, "positions_angstrom": {"Al": [[6.874, 8.008, 8.848], [5.909, 2.251, 4.967], [0.078, 5.358, 2.903]], "O": [[8.191, 9.409, 2.966], [10.293, 1.958, 4.153], [3.571, 3.113, 11.423], [5.497, 8.418, 7.924], [2.829, 1.021, 1.085], [9.626, 10.664, 1.174], [0.655, 1.222, 2.587], [11.099, 0.733, 11.516], [7.366, 4.263, 10.297], [5.43, 2.864, 6.579], [3.42, 0.721, 10.295], [2.656, 6.785, 9.515], [10.264, 8.337, 6.507], [2.971, 2.338, 3.327], [0.632, 5.746, 10.5], [0.338, 10.011, 2.917], [5.056, 5.494, 6.417], [1.597, 7.78, 11.57], [3.202, 4.515, 4.699], [2.332, 9.828, 1.335], [5.034, 0.756, 4.732], [5.383, 3.38, 3.771], [7.466, 9.292, 9.808], [0.641, 7.395, 7.958], [7.969, 8.887, 5.401], [0.412, 3.692, 3.141], [8.786, 6.381, 5.544], [9.576, 4.04, 5.983], [5.282, 5.019, 11.348], [2.538, 11.352, 3.258], [2.544, 9.914, 10.456], [10.254, 2.446, 1.644], [7.317, 0.091, 10.47], [11.678, 3.392, 11.405], [2.963, 8.511, 7.528], [0.117, 9.929, 11.582], [2.589, 5.85, 7.039], [0.967, 8.006, 5.459], [3.408, 7.061, 4.928], [7.647, 2.154, 4.752], [9.708, 10.58, 10.303], [9.257, 2.57, 10.911], [9.434, 3.93, 8.616], [2.549, 8.94, 3.578], [2.808, 5.655, 11.705], [8.301, 1.964, 7.386], [6.33, 10.278, 4.257], [9.803, 5.159, 10.887], [8.107, 7.52, 7.763], [6.412, 7.75, 3.733], [1.272, 6.518, 3.356], [4.493, 10.129, 6.076], [5.395, 1.236, 0.254], [5.339, 4.477, 8.866], [5.039, 10.546, 11.112], [8.511, 0.34, 3.057], [6.451, 6.554, 9.814], [11.424, 5.637, 1.234], [9.089, 0.182, 5.651], [3.858, 4.48, 1.993], [10.295, 5.364, 3.909], [7.355, 4.498, 7.238], [6.968, 10.983, 1.221], [4.165, 10.618, 8.568], [8.545, 11.183, 8.175], [6.617, 11.636, 6.581], [11.165, 5.915, 6.181]], "P": [[1.791, 10.05, 2.814], [1.913, 6.503, 10.819], [7.139, 8.965, 4.051], [6.113, 5.121, 10.044], [9.949, 5.402, 5.36]], "Si": [[8.722, 7.832, 6.361], [5.562, 11.154, 5.424], [6.215, 11.563, 11.638], [4.332, 9.401, 7.506], [10.555, 10.915, 11.608], [2.258, 1.12, 2.593], [3.914, 4.507, 0.406], [8.636, 3.523, 7.262], [3.808, 10.871, 10.094], [10.585, 2.226, 0.087], [8.127, 0.384, 6.935], [8.322, 10.797, 2.101], [11.279, 4.972, 11.539], [3.601, 5.686, 5.738], [2.248, 7.154, 7.934], [8.979, 3.971, 10.159], [8.875, 1.195, 4.375], [1.615, 9.441, 11.663], [2.013, 7.574, 4.284], [11.614, 7.487, 6.521], [5.756, 4.271, 7.208], [3.869, 3.68, 3.458], [3.819, 1.523, 11.643], [8.225, 10.683, 9.677], [11.269, 2.365, 2.933]]}}, "run_times": ["melt and quench on the learned potential PET-MAD-S 1.6 (with VASP's single points, to correct its pressure), 6 runs (96 to 100 atoms): 5,030 to 7,304 s each on 4 vCPUs (AMD EPYC).", "r²SCAN+rVV10 relaxation in VASP, 6 runs (96 to 100 atoms): 209 to 1,315 s each on 16 vCPUs (AMD EPYC, Intel Xeon).", "r²SCAN response to a field in VASP, 4 runs (97 to 100 atoms): 619 to 1,180 s each on 16 vCPUs (Intel Xeon).", "r²SCAN+rVV10 force constants in VASP, 4 runs (97 to 100 atoms): 394 to 882 s each on 16 vCPUs (AMD EPYC, Intel Xeon).", "r²SCAN+rVV10 elastic constants in VASP, 6 runs (96 to 100 atoms): 964 to 3,169 s each on 16 vCPUs (AMD EPYC).", "HSE06 levels in VASP, 4 runs (97 to 100 atoms): 166 to 220 s each on 16 vCPUs (AMD EPYC, Intel Xeon).", "r²SCAN optical spectrum in VASP, 4 runs (97 to 100 atoms): 355 to 801 s each on 16 vCPUs (AMD EPYC, Intel Xeon).", "r²SCAN response to a field in VASP (again, by damped steps, as the Born charges had missed their sum rule) (97 atoms): 1,945 s on 16 vCPUs (AMD EPYC)."]}